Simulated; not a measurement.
{"formula": "Ag2GeTeS2", "space_group": "Imm2", "property": "refractive index and optical absorption", "method": {"name": "r²SCAN+rVV10 by independent particles, moved to HSE06's gap, without excitons, local fields, phonons or spin–orbit coupling", "program": "dft", "known_error": "In our tests on 54 crystals with direct gaps over 1.2 eV, it missed the refractive index measured below the gap by 3% on average, while Abbe numbers were about a quarter too high, and absorption near the edge was often only half the measured."}, "notes": ["The onsets share the error of HSE06's gap. In our tests on 80 compounds of Cu or Ag, HSE06 missed the measured gap by 0.35 eV on average, and was usually too narrow.", "The remaining notes are on the crystal's structure and ground state.", "The ground state's two gaps alone don't show whether spin–orbit coupling has inverted the bands.", "r²SCAN+rVV10 puts Cu's and Ag's filled d levels too high, so such a compound's gap is typically 0.6 to 1.1 eV too narrow, and can close."], "caution": "Some of these results are doubtful; see the notes after them.", "structure": {"cell": {"a": 4.113, "b": 11.946, "c": 6.062}, "sites": [["Ag", "4d", 0, 0.3204, 0], ["Ge", "2a", 0, 0, 0.0779], ["Te", "2b", 0, 0.5, 0.3006], ["S", "4d", 0, 0.1576, 0.2643]], "relaxed_in": "r²SCAN+rVV10", "starting_structure": "a calculated one, made by putting other elements into a structure from the Materials Project or the Crystallography Open Database and relaxing it with the learned potential PET-OMat"}, "values": {"refractive_index_at_long_wavelengths": 2.9, "electronic_permittivity": 8.42, "refractive_index_at_589_nm": 3.25, "refractive_index_at_589_nm_by_polarisation": {"along a": 3.59, "along b": 3.02, "along c": 3.13}, "birefringence_at_long_wavelengths": 0.256, "birefringence_at_589_nm": 0.572, "abbe_number": null, "onset_of_direct_absorption_at_1_per_μm_eV": 1.03, "onset_above_band_gap_eV": 0.04, "onset_of_direct_absorption_at_10_per_μm_eV": 2.08, "direct_absorption_at_589_nm_per_μm": 11, "efficiency_of_an_ideal_solar_cell_0.5_μm_thick_by_direct_absorption_percent": 29.5}, "ground_state": {"method": "r²SCAN+rVV10", "program": "dft", "energy_above_hull_meV_per_atom": 37, "magnetic_order": "none"}, "notes_on_the_results": {"notes": ["Every transition is moved up by 0.58 eV, which makes the least direct gap 0.98 eV, as in HSE06. That is also its band gap.", "The transition across r²SCAN+rVV10's least direct gap, at Γ, is allowed: its Kane energy 2|p|²/m is 1.8 eV, as a mean over polarisations (5.3 along a, 0.00 along b and 0.00 along c).", "Some polarisation reaches 1 per μm at 0.99 eV, and at 1.49 eV all of them do, a spread of 0.50 eV. By axis, it is first reached at 0.99 eV along a, 1.49 eV along b and 1.38 eV along c.", "Up to 8 eV, the mean ε₂, smoothed, has peaks of 5.8 at 2.8 eV, 8.6 at 4.3 eV and 6.9 at 6.5 eV.", "Light of 589 nm lies above the direct gap, so the index there is the real part of a complex one, which we haven't tested and which can change fast with the wavelength. The mean index doesn't rise from 656 nm to 486, where it is 3.14 and 3.12, so it has no Abbe number.", "Sunlight (AM1.5G) offers 49.1 mA/cm² above the band gap of 0.98 eV, of which a film 500 nm thick on a mirror, with no reflection at its front, absorbs 46.2. With only the radiative loss of a perfect absorber with that gap, a film's efficiency would be 29.5%. That is as uncertain as the absorption near the edge.", "The shift exceeds the gap that it corrects, so the strength of the absorption near the edge is uncertain. If p, d or f levels of Te form a band edge, spin–orbit coupling mixes them, which can shrink the spread between polarisations."]}, "run_times": {"this_property": ["HSE06 single point with band energies (6 atoms, 135 k-points, bands at 1 k-point): 2.4 min on 16 vCPUs (Intel Xeon).", "HSE06 single point (6 atoms, 135 k-points): 54 s on 16 vCPUs (AMD EPYC).", "r²SCAN+rVV10 single point with independent-particle optics, 2 runs (6 atoms, 192 k-points): 29 s (1 k-point for the optics, 9 empty bands) and 4.3 min (28 empty bands) on 4 vCPUs (Intel Xeon).", "Together these used 72 vCPU-minutes."]}}